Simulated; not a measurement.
{"formula": "Ba2NiF6", "space_group": "P-3m1", "property": "magnetic ground state among collinear orders", "method": {"name": "r²SCAN+U (U = 2.4 eV on Ni)", "program": "dft", "known_error": "On oxides and halides with a U in our tests, it told rightly whether a magnet has a net moment or is an antiferromagnet in 158 of 184, missed measured ordered moments by 0.3 μB on average, and gave an order to 10 of 11 that really have none. Its competing phases and elements may have used any of our builds. Put on one zero, their energies agreed within 0.13 meV per atom in nine of ten, but about one magnetic run in fifty ended in another state."}, "notes": ["The moments are spins alone, and a site's is that within a sphere whose radius is about 0.4 of its atom's shortest bond.", "In our tests on five chlorides and bromides, the gap in r²SCAN with a U was up to 1.5 eV too narrow. We have tested no fluoride, whose gap may be several eV too narrow."], "caution": "Some of these results are doubtful; see the notes after them.", "structure": {"cell": {"a": 5.745, "c": 4.515}, "sites": [["Ba", "2d", "1/3", "2/3", 0.2678], ["Ni", "1a", 0, 0, 0], ["F", "6i", 0.1715, 0.8285, 0.7665]], "relaxed_in": "r²SCAN+U (U = 2.4 eV on Ni)", "starting_structure": "a calculated one from the Alexandria database"}, "values": {"magnetic_order": "antiferromagnetic", "kind_of_order_is_decided_in_this_method": false, "net_moment_μB_per_formula_unit": 0.0, "site_moments_μB": {"Ni": [1.74, -1.74], "F": [0.03, -0.03]}, "list_of_orders": [{"order": "the ground state's order (spins opposed in all of the Ni–Ni pairs at 4.52 Å and 2/3 at 5.74 Å)", "energy_meV_per_magnetic_atom": -0.4}, {"order": "spins opposed in none of the Ni–Ni pairs at 4.52 Å and 2/3 at 5.74 Å", "energy_meV_per_magnetic_atom": -0.4}, {"order": "parallel spins", "energy_meV_per_magnetic_atom": 0}, {"order": "spins opposed in all of the Ni–Ni pairs at 4.52 Å and none at 5.74 Å", "energy_meV_per_magnetic_atom": 0.0}]}, "ground_state": {"method": "r²SCAN+U", "program": "dft", "energy_above_hull_meV_per_atom": 0}, "notes_on_the_results": {"notes": ["By their coarse meshes of k-points, the list's energies can be several meV off.", "The lowest orders that were compared lie within 1 meV per magnetic atom of each other, so in this method the crystal would order only below about 10 K, if at all, unless other pairs of spins couple more strongly.", "The magnetic order is undecided, since the lowest states are too close to rank with confidence. One of them has a net moment of 2.0 μB per formula unit, and the values are for another. Spins are opposed in all of the Ni–Ni pairs at 4.52 Å and in 2/3 at 5.74 Å. The spins form alternating (011) layers, 3.3 Å apart.", "This is the lowest state found from five collinear starts. The list's distances and energies, per Ni, are from rougher runs with fewer k-points, on the structure relaxed from parallel spins. With the full k-points, and relaxed only where that promised a gain, this state lies 0.4 meV per Ni below parallel spins. Relaxing this order promised next to no gain, so its structure is the one to which the parallel start relaxed. The gap depends on the order: in r²SCAN+U and on the same k-points, another state, with a net moment of 2.0 μB per formula unit, has a gap that is 0.09 eV narrower. The list leaves out the state without moments, which lies at +3029."]}}